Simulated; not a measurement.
{"formula": "Pd3HgH", "space_group": "Pm-3m", "property": "orbital make-up of the electronic states", "method": {"name": "r²SCAN, with Löwdin's projections of the states", "program": "our DFT code", "known_error": "In our tests on 61 crystals, our DFT code and VASP agreed within 0.05 eV on a centre and 1 point on a share nine times in ten, but another choice of orbitals often changes a share by 10 to 60% of itself, and typically moves a centre by 0.1 eV, or by 0.3 for an early metal's d and 0.7 for a metal's p."}, "notes": ["Our DFT code projects the states on free atoms' orbitals, made orthogonal by Löwdin's method, and our own script averages over energy, so counts and shares are approximate.", "A shell's centre is the mean energy of the middle 80% of its filled states, over all its element's atoms, and its marks are the means around their 10% and 90% points. Its count includes its share of the bonds, so a formally empty shell has one too.", "Energies are from the Fermi level, and states are counted down to −12 eV, or −17 for Hg 5d. A shell may have gaps between its marks, so its centre is a mean and needn't be a level. Weight in a distant band can pull a mark far out, and the centre too.", "Densities of states are of both spins, and are converged to about 5%, except beside narrow peaks and in dips. Those at the Fermi level are averaged over about 0.1 eV, so beside a steep edge they take in its tail.", "The rest of the states lies in shells that aren't named, such as most elements' outer s, or in no orbital, as between the atoms. Most metals' empty p shells aren't projected on, so their neighbours' counts and shares take in part of that weight.", "These states are calculated without spin–orbit coupling, which would split Hg 5d."], "values": {"filled_shells": {"Pd 4d": {"electrons_per_atom": 9.5, "centre_eV": -2.22, "lower_mark_eV": -4.5, "upper_mark_eV": -0.7}, "Hg 5d": {"electrons_per_atom": 9.9, "centre_eV": -7.15, "lower_mark_eV": -7.5, "upper_mark_eV": -5.5}, "H 1s": {"electrons_per_atom": 1.1, "centre_eV": -6.95, "lower_mark_eV": -8.3, "upper_mark_eV": -2.9}}, "states_at_the_fermi_level_per_eV_per_atom": 0.61, "mean_states_per_eV_per_atom_in_ranges_from_the_fermi_level": {"−1.5 to 0 eV": 1.43, "−0.3 to 0 eV": 0.93, "0 to 0.3 eV": 0.37, "0 to 1.5 eV": 0.16}, "shares_at_the_fermi_level_percent": {"Pd 4d": 72, "H 1s": 3, "Hg 5d": 2, "the rest": 23}, "states_at_the_fermi_level_per_eV_per_atom_of_its_element": {"Pd 4d": 0.74, "Hg 5d": 0.051, "H 1s": 0.1}}, "structure": {"cell": {"a": 4.058}, "sites": [["Pd", "3c", 0, 0.5, 0.5], ["Hg", "1a", 0, 0, 0], ["H", "1b", 0.5, 0.5, 0.5]], "relaxed_in": "r²SCAN", "starting_structure": "a calculated one, made by putting other elements into a structure from the Materials Project or the Crystallography Open Database and relaxing it with the learned potential PET-OMat"}, "ground_state": {"method": "r²SCAN", "program": "our DFT code", "energy_above_hull_meV_per_atom": 0, "magnetic_order": "none"}, "notes_on_the_results": {"notes": ["Within 1.5 eV of the Fermi level the density of states, per eV and atom and averaged over about 0.1 eV, is highest (3.07) at −1.20 eV. It stays above half of that from −1.48 to −0.93 eV. Within 1.5 eV of the Fermi level it is lowest (0.090) at +1.05 eV."]}, "run_times": {"this_property": ["Our DFT code, r²SCAN single point with density of states (5 atoms, 9×9×9 k-mesh, 16×16×16 k-mesh for the density of states): 5 s on 4 vCPUs (AMD EPYC)."]}}